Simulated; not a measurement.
{"formula": "BaFe2(PO4)2", "space_group": "P1", "property": "vacancy", "of": {"defect": "Fe vacancy", "charge": 0}, "method": {"name": "r²SCAN+U (U = 2.5 eV on Fe) supercell, relaxed in a fixed cell", "program": "dft", "known_error": ""}, "notes": ["Only the neutral defect was calculated, though in a crystal with a gap a charged one may cost less.", "An element's sites are numbered in the order in which the structure lists them.", "The remaining notes are on the crystal's structure and ground state.", "In our tests on oxides, the gap in r²SCAN with a U missed measured ones by 0.5 eV on average, and was about as often too wide as too narrow.", "r²SCAN+U can choose the wrong magnetic order, or give one to a crystal that really has none.", "With a U, an order of the d orbitals can distort a crystal far more than it really does."], "structure": {"cell": {"a": 4.882, "b": 4.887, "c": 8.27, "alpha": 73.25, "beta": 73.7, "gamma": 60.16}, "sites": [["Ba", "1a", 0, 0, 0], ["Fe", "1a", 0.1728, 0.1665, 0.4898], ["Fe", "1a", 0.8265, 0.8405, 0.5106], ["P", "1a", 0.4232, 0.4301, 0.7279], ["P", "1a", 0.5822, 0.5792, 0.2728], ["O", "1a", 0.1552, 0.4438, 0.6528], ["O", "1a", 0.2579, 0.853, 0.3394], ["O", "1a", 0.3497, 0.3614, 0.9215], ["O", "1a", 0.4347, 0.7567, 0.6679], ["O", "1a", 0.5769, 0.2495, 0.3419], ["O", "1a", 0.6369, 0.6411, 0.0791], ["O", "1a", 0.7536, 0.1609, 0.665], ["O", "1a", 0.8579, 0.5733, 0.3352]], "relaxed_in": "r²SCAN+U (U = 2.5 eV on Fe)", "starting_structure": "a calculated one from the Materials Project"}, "values": {"formation_energy_with_its_atom_put_in_its_element_eV": null, "element_as": null, "change_of_net_moment_muB": null}, "ground_state": {"method": "r²SCAN+U", "program": "dft", "energy_above_hull_meV_per_atom": 0, "magnetic_order": "antiferromagnetic"}, "notes_on_the_results": {"notes": ["Its energy isn't settled. It changes how the orbitals are filled over 5.4 Å away, so the supercell has left the crystal's state. In a supercell of 130 atoms that repeats every 10.9 Å, the calculation gave 1.51 eV for the vacancy on Fe2, against Fe's fitted energy. The cell's net moment changed by 6.00 μB. A lone vacancy's energy in this crystal may be very different, so nothing here counts as a value. A learned potential (PET-OMat) gave DFT its first guess. Four further starting structures for DFT, on one of the sites, had a new bond between two of the vacancy's anions, or one anion moved into the empty site. Those gave no clearly lower form.", "The remaining notes are on the crystal's structure and ground state.", "The crystal's relaxation began in space group R-3 with 13 atoms in the primitive cell, and didn't keep that symmetry."]}, "run_times": {"this_property": ["The learned potential PET-OMat, relaxations of a supercell with a vacancy (129 atoms, 2 defect positions): 5.2 min on 16 vCPUs (AMD EPYC).", "r²SCAN+U relaxation in a fixed cell, 26 runs (8 k-points, spin-polarised): from 19 min (129 atoms, 16 steps) to 76 min (129 atoms, 45 steps) on 16 vCPUs (Intel Xeon), summing to 17 h.", "r²SCAN+U single point, 8 runs (spin-polarised): from 16 s (26 atoms, 40 k-points) to 34 min (130 atoms, 18 k-points) on 16 vCPUs (Intel Xeon), summing to 70 min.", "r²SCAN+U relaxation in a fixed cell, with its SCF unconverged, 2 runs (129 atoms, 8 k-points, spin-polarised): 42 min to 1.8 h each on 16 vCPUs (Intel Xeon).", "r²SCAN+U relaxation in a fixed cell, out of memory (129 atoms, 8 k-points, spin-polarised): 17 s on 32 vCPUs (Intel Xeon).", "Together these used 329 vCPU-hours.", "Its runs, timed or not, include those on the perfect crystal, but not any shared ones behind its element's energy."]}}